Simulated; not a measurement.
{"formula": "Sc2GaSn3", "space_group": "I4_1/amd", "property": "electric field gradients and quadrupole couplings", "method": {"name": "r²SCAN", "program": "dft", "known_error": "In our tests on 74 crystals, 83 quadrupole couplings of various elements lay typically 10% from the measured ones, and within 25% four times in five, though small ones can be far off."}, "notes": ["The gradients are for atoms at rest. Vzz is the tensor's principal value of largest size. A coupling is the size of eQVzz/h, for the isotope's tabulated quadrupole moment Q (Stone, IAEA, INDC(NDS)-0833, 2021). A site's number counts its element's sites in the structure's order.", "Spin–orbit coupling is left out, which can move the gradients at and beside Sn. In our tests it moved some heavy elements' by next to nothing, and Bi's in Bi₂Se₃ by over half."], "caution": "Some of these results are doubtful; see the notes after them.", "values": {"sites": {"Sc": {"Vzz_1e21_V_per_m2": 0.22, "asymmetry": 0.18, "isotope": "45Sc", "quadrupole_coupling_size_MHz": 1.17, "highest_NQR_line_MHz": 0.251}, "Ga": {"Vzz_1e21_V_per_m2": 0.28, "asymmetry": 0.0, "Vzz_axis": "along c", "isotope": "69Ga", "quadrupole_coupling_size_MHz": 1.17, "highest_NQR_line_MHz": 0.587}, "Sn1": {"Vzz_1e21_V_per_m2": -8.5, "asymmetry": 0.0}, "Sn2": {"Vzz_1e21_V_per_m2": 20.5, "asymmetry": 0.53}}}, "structure": {"origin_choice": 2, "cell": {"a": 4.155, "c": 30.686}, "sites": [["Sc", "8e", 0, 0.25, 0.2017], ["Ga", "4a", 0, 0.75, 0.125], ["Sn", "4b", 0, 0.25, 0.375], ["Sn", "8e", 0, 0.25, 0.0349]], "relaxed_in": "r²SCAN", "starting_structure": "a calculated one, made by putting other elements into a structure from the Materials Project or the Crystallography Open Database and relaxing it with the learned potential PET-OMat"}, "ground_state": {"method": "r²SCAN", "program": "dft", "energy_above_hull_meV_per_atom": 34, "magnetic_order": "none"}, "notes_on_the_results": {"notes": ["At Ga, a coarser mesh of k-points changes the gradient by 6%.", "By Löwdin's projections, Ga's p orbital along the axis of Vzz holds 0.77 electrons, and the two across it 0.69 each on average. These counts move charge from anions to cations, so they compare only between sites with like neighbours, and to about 0.03 electron. In our tests an imbalance of under 0.2 electron followed the gradient poorly.", "At Sc, Sn1 and Sn2, a coarser mesh of k-points may change the gradient by up to a quarter, or by 0.04 × 10²¹ V/m² where it is small."]}, "run_times": {"this_property": ["r²SCAN single point with electric field gradients (12 atoms, 675 k-points): 11 s on 16 vCPUs (AMD EPYC).", "r²SCAN single point with electric field gradients (12 atoms, 324 k-points): 23 s on 4 vCPUs (AMD EPYC).", "r²SCAN single point (12 atoms, 324 k-points): 38 s on 4 vCPUs (AMD EPYC).", "Together these used 7.0 vCPU-minutes."]}}